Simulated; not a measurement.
{"formula": "Sr2MnTaO6", "space_group": "C2/m", "property": "relaxed structure and formation energy", "method": {"name": "r²SCAN+U (U = 1.7 eV on Mn)", "program": "dft", "known_error": "On oxides and halides with a U in our tests, it missed measured formation enthalpies by 0.03 eV per atom and volumes by 1% on average. Its competing phases and elements may have used any of our builds. Put on one zero, their energies agreed within 0.13 meV per atom in nine of ten, but about one magnetic run in fifty ended in another state."}, "notes": ["A learned potential took the relaxation's first steps, and DFT finished it. No distortion of lower symmetry was looked for, except any that an order of spins or orbitals brings, so the crystal may be unstable against one.", "The values with spin–orbit coupling rest on a further run, with no atom moved and the spins started along c. All the others leave it out.", "The hull is built from a list of measured and predicted phases of these elements, in the same method. Most of those were relaxed by a learned potential and then loosely by DFT, which in a few left the potential's cell as it was.", "The energies of the metals with a U, and of O₂, F₂ and Cl₂, each have a shift that is fitted to measured formation enthalpies.", "A label such as O1 counts that element's sites, in the structure's order.", "The formation energy is relative to fcc Sr (ferromagnetic in r²SCAN, unlike the real metal; the moments lower that metal by about 8 meV per Sr atom), Mn's fitted energy, bcc Ta and O₂'s fitted energy.", "Its gap is called direct or indirect in the zone of the magnetic cell, which is twice as large as the crystal's primitive cell and folds its bands.", "In our tests on oxides, the gap in r²SCAN with a U missed measured ones by 0.5 eV on average, and was about as often too wide as too narrow.", "r²SCAN+U can choose the wrong magnetic order, or give one to a crystal that really has none.", "With a U, an order of the d orbitals can distort a crystal far more than it really does."], "caution": "Some of these results are doubtful; see the notes after them.", "structure": {"cell": {"a": 9.932, "b": 5.487, "c": 5.512, "beta": 123.24}, "sites": [["Sr", "4i", 0.251, 0, 0.758], ["Mn", "2a", 0, 0, 0], ["Ta", "2d", 0, 0.5, 0.5], ["O", "4i", 0.2658, 0, 0.3173], ["O", "8j", 0.027, 0.2462, 0.7808]], "relaxed_in": "r²SCAN+U (U = 1.7 eV on Mn)", "before_relaxation": {"source": "a calculated one from the Materials Project", "space_group": "Fm-3m", "cell": {"a": 8.035}, "sites": [["Sr", "8c", 0.25, 0.25, 0.25], ["Mn", "4a", 0, 0, 0], ["Ta", "4b", 0.5, 0.5, 0.5], ["O", "24e", 0.2526, 0, 0]]}}, "values": {"formation_energy_eV_per_atom": -3.092, "energy_above_hull_meV_per_atom": 0, "band_gap_eV": 0.95, "gap_is_direct": false, "least_direct_gap_eV": 1.27, "density_g_per_cm3": 6.7, "volume_Å3_per_atom": 12.56, "magnetic_order": "antiferromagnetic", "kind_of_order_is_decided_in_this_method": true, "net_moment_μB_per_formula_unit": 0.0, "formation_energy_with_spin_orbit_eV_per_atom": -3.091, "band_gap_with_spin_orbit_eV": 0.95, "dimensions_of_bonding": 3, "is_polar": false, "nearest_neighbours_Å": {"Mn–O": 1.93, "Ta–O": 1.96, "Sr–O": 2.51}, "neighbours": {"Sr": "12 O at 2.51 to 3.05 Å [SrO₁₂ cuboctahedron]", "Mn": "6 O (4 at 1.93 and 2 at 2.23 Å) [MnO₆ octahedron, uneven bonds]", "Ta": "6 O (2 at 1.96 and 4 at 1.99 Å) [TaO₆ octahedron]", "O1": "1 Ta at 1.96 Å, 1 Mn at 2.23 Å (Ta–O–Mn 164°) and 4 Sr (1 at 2.51, 2 at 2.77 and 1 at 3.01 Å)", "O2": "1 Mn at 1.93 Å, 1 Ta at 1.99 Å (Mn–O–Ta 167°) and 4 Sr (2 at 2.66 to 2.67 and 2 at 3.02 to 3.05 Å)"}, "shortest_distances_of_other_pairs_Å": {"Sr–Mn": 3.41, "Sr–Ta": 3.43, "Sr–Sr": 3.83, "Mn–Ta": 3.89}, "lowest_mixture_of_other_formulas": [{"formula": "Sr3Mn2TaO9", "space_group": "P-3m1", "share_of_atoms": 0.5, "formation_energy_eV_per_atom": -2.912, "structure_is_from": "Alexandria"}, {"formula": "Sr3MnTa2O9", "space_group": "P-3m1", "share_of_atoms": 0.5, "formation_energy_eV_per_atom": -3.227, "structure_is_by_analogy": true}], "energy_above_that_mixture_meV_per_atom": -23}, "notes_on_the_results": {"notes": ["The crystal's relaxation began in space group Fm-3m with 10 atoms in the primitive cell, and didn't keep that symmetry.", "Through its 12 O, Sr shares faces with 6 Sr, 4 Mn and 4 Ta, and corners with 12 Sr. Through its 6 O, Mn shares faces with 8 Sr, and corners with 6 Ta. Through its 6 O, Ta shares faces with 8 Sr, and corners with 6 Mn.", "Another structure of this formula, one from OQMD in space group P2_1/c, is level with the crystal, and has nearly the same volume.", "Occupations of the d shells' natural orbitals, out of 1 for each spin, with U = 1.7 eV on Mn: Mn, majority 0.99 × 3, 0.98, 0.42 and minority 0.24, 0.15, 0.10, 0.07 × 2.", "The electrons with a U may settle in several states, and this is the lowest that a search found in this cell. The orbitals with a U have less symmetry than the starting structure, and the atoms were free to follow."]}, "run_times": {"relaxation_and_ground_state": ["The learned potential PET-OMat, first guess at the structure, which DFT may not use (10 atoms): 8 s on 4 vCPUs (AMD EPYC).", "r²SCAN+U single point, 2 runs (10 atoms, 4×4×4 k-mesh, spin-polarised): 10 to 16 s each on 4 vCPUs (Intel Xeon).", "r²SCAN+U search for the lowest filling of the orbitals, 3 runs (spin-polarised, light settings): from 10 s (10 atoms, 24 k-points) to 40 s (10 atoms, 3×3×3 k-mesh) on 4 vCPUs (Intel Xeon), summing to 65 s.", "r²SCAN+U single point, 16 runs (spin-polarised): from 10 s (10 atoms, 4×4×4 k-mesh) to 49 s (20 atoms, 108 k-points, light settings) on 4 vCPUs (Intel Xeon), summing to 6.0 min.", "r²SCAN+U single point, 11 runs (spin-polarised): from 8 s (20 atoms, 81 k-points, light settings) to 39 s (20 atoms, 192 k-points) on 16 vCPUs, summing to 3.5 min.", "r²SCAN+U relaxation, 3 runs (spin-polarised): from 15 s (10 atoms, 7×7×7 k-mesh, 5 steps) to 37 s (20 atoms, 108 k-points, 8 steps) on 16 vCPUs (Intel Xeon), summing to 70 s.", "r²SCAN+U single point with band energies, 3 runs (20 atoms, spin-polarised): from 13 s (60 k-points, bands at 13 k-points) to 69 s (192 k-points, bands at 274 k-points) on 16 vCPUs (Intel Xeon), summing to 2.2 min.", "r²SCAN+U+SOC single point with band energies (20 atoms, 60 k-points, bands at 13 k-points): 52 s on 16 vCPUs (Intel Xeon).", "Together these used 2.6 vCPU-hours."]}}